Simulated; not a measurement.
{"formula": "RbAg2YCl6", "space_group": "R3", "property": "Bader charges", "method": {"name": "r²SCAN+rVV10, with Bader's analysis of the density", "program": "our DFT code", "known_error": "In our tests on over 100 crystals, our DFT code's and VASP's mean charges of an element differed by 0.01 e in the median, and by about 0.3 e at most, in perchlorates, where our DFT code's match a calculation with all the electrons."}, "notes": ["A Bader charge is not an oxidation state: in a salt it's usually smaller, and in an alloy it also counts how the atoms share the space.", "Our own script averages the atoms' charges, and gives any maximum of the density on a bond between two like atoms of a non-metal or metalloid to those atoms.", "The remaining notes are on the crystal's structure and ground state.", "r²SCAN+rVV10 puts Cu's and Ag's filled d levels too high, so such a compound's gap is typically 1 to 2 eV too narrow, and can close."], "structure": {"cell": {"a": 7.002, "c": 19.203}, "sites": [["Rb", "3a", 0, 0, 0], ["Ag", "3a", 0, 0, 0.1974], ["Ag", "3a", 0, 0, 0.7209], ["Y", "3a", 0, 0, 0.529], ["Cl", "9b", 0.0051, 0.3279, 0.4577], ["Cl", "9b", 0.1013, 0.7574, 0.2846]], "relaxed_in": "r²SCAN+rVV10", "starting_structure": "a calculated one from the Alexandria database"}, "values": {"mean_charges_e": {"Rb": 0.88, "Ag": 0.62, "Y": 2.18, "Cl": -0.72}, "mean_basin_volumes_Å3": {"Rb": 27.7, "Ag": 19.9, "Y": 14.2, "Cl": 31.2}}, "ground_state": {"method": "r²SCAN+rVV10", "program": "our DFT code", "energy_above_hull_meV_per_atom": 51, "magnetic_order": "none"}, "run_times": {"this_property": ["Our DFT code, r²SCAN+rVV10 single point with Bader charges (10 atoms, 162 k-points): 67 s on 4 vCPUs (Intel Xeon)."]}}